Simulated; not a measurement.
{"material": "amorphous Hf₇₇Zr₁₄Ta₉ oxide", "family": "amorphous high-κ oxides", "design": {"base": "Hf", "second": "Ta", "second_percent": 9, "third": "Zr", "third_percent": 14, "fourth": null, "fourth_percent": 0, "nitrogen": 0}, "nominal_atomic_percent": {"Hf": 25.29, "O": 67.16, "Ta": 2.96, "Zr": 4.6}, "method": "One cell of this glass, which learned potentials quenched from the melt and DFT then relaxed. One cell's values scatter about the glass's. Springs kept the hot anions from pairing. So fast a quench leaves more disorder than a real glass has, and the composition may really crystallise or unmix. VASP then calculated the cells in r²SCAN+rVV10 at one k-point, without spin. A cell counts as relaxed if no force is over 0.15 eV/Å. A learned potential proposes how the ions follow a strain or a field, and directions in which it slides are pinned. That can leave one cell's modulus a fifth too high. The moduli are Voigt's averages, an upper bound. Neighbours are counted within 1.32 times the cation's usual distance to its three nearest anions, and their means are over the cations. The mean bond length averages each kind of bond's median. The formation energy is from the elements' crystals and molecules, whose runs had their own cutoff and k-meshes, with no correction. The electrons' responses are plain r²SCAN's. The spectrum is of independent electrons on a finer mesh, with the empty bands raised by HSE06's shift. Tauc's line is fitted where α is 30,000 to 200,000 per cm, and no gap is given where it ends well below the cells' lowest transitions. The index is at 633 nm, from ε∞ in a finite field, with that spectrum's dispersion.", "check_against_measurements": {"summary": "Against measurements on dense films and bulk glasses of oxides and oxynitrides, this method's mean error, and its root-mean-square error in a change, were: density 1% low and 5% (45 cases); Young's modulus 18% low and 21% (29 cases); index 1% high and 3% (34 cases); dielectric constant κ 3% low and 37% (76 cases); Tauc gap 13% low and 23% (31 cases, and 1 with no value). Over amorphous materials of all sorts, they were 1% high and 2% for 50 bond lengths, and 1% high and 13% for 53 coordination numbers. No formation energy or thermal conductivity was compared.", "properties": {"density": {"bar": "met", "least_change_taken_as_resolved": "12%"}, "Young's modulus": {"bar": "missed, with an error in a change of 21% (23% among films), against a bar of 11% and 64% for predicting no change", "least_change_taken_as_resolved": "26%"}, "refractive index": {"bar": "missed, with an error in a change of 4.1% among films, against a bar of 3.5% and 19% for predicting no change", "least_change_taken_as_resolved": "7%"}, "dielectric constant κ": {"bar": "missed, with an error in a change of 37% (45% among films), against a bar of 15% and 90% for predicting no change", "least_change_taken_as_resolved": "57%"}, "Tauc gap": {"bar": "missed, with an error in a change of 23%, against a bar of 9% and 39% for predicting no change", "least_change_taken_as_resolved": "26%"}, "mean bond length": {"bar": "missed, with an error in a change of 2.7% among films, against a bar of 2% and 22% for predicting no change", "least_change_taken_as_resolved": "4%"}, "mean coordination number": {"bar": "missed, with an error in a change of 13% (15% among films), against a bar of 10% and 69% for predicting no change", "least_change_taken_as_resolved": "17%"}}}, "atoms_in_the_cell": {"Hf": 25, "O": 65, "Ta": 2, "Zr": 5}, "density_g_per_cm3": 8.54, "youngs_modulus_gpa": 141.034, "mean_coordination": 6.219, "mean_bond_length_angstrom": 2.098, "formation_energy_ev_per_atom": -3.655, "static_dielectric_constant": 18.094, "refractive_index": 2.09, "tauc_gap_ev": 5.142, "bulk_modulus_gpa": 123.908, "shear_modulus_gpa": 53.817, "electronic_dielectric_constant": 4.234, "hse06_gap_between_levels_at_gamma_ev": 5.1, "failures": [], "structure_from_the_learned_potential": {"cubic_cell_side_angstrom": 10.73, "positions_angstrom": {"Hf": [[8.987, 9.519, 3.535], [6.224, 1.279, 10.071], [2.016, 5.565, 4.907], [3.954, 0.148, 6.804], [6.311, 9.656, 1.616], [5.371, 4.728, 9.765], [0.228, 2.63, 10.421], [8.195, 4.519, 0.747], [8.329, 3.268, 4.76], [8.93, 10.042, 10.271], [4.815, 7.538, 8.257], [0.087, 7.413, 0.871], [3.178, 2.46, 9.01], [9.09, 6.146, 3.267], [5.951, 2.682, 2.167], [9.964, 5.843, 6.405], [2.105, 8.349, 6.848], [8.047, 2.779, 7.91], [5.685, 6.044, 2.567], [6.714, 0.521, 5.168], [3.71, 2.874, 4.482], [0.689, 2.575, 6.55], [10.044, 9.789, 6.815], [5.556, 5.24, 5.921], [8.344, 7.112, 8.901]], "O": [[6.664, 8.131, 8.29], [2.643, 9.904, 5.562], [10.314, 8.091, 2.741], [4.835, 1.452, 5.395], [4.569, 6.708, 10.132], [8.342, 9.72, 1.581], [1.098, 9.689, 8.087], [1.733, 6.853, 10.44], [2.462, 7.478, 4.917], [1.049, 3.166, 8.586], [6.791, 10.012, 10.393], [4.644, 1.033, 8.702], [3.694, 4.501, 5.734], [7.396, 5.603, 9.881], [9.949, 5.639, 1.353], [2.003, 7.811, 2.109], [5.543, 5.573, 7.929], [6.801, 9.886, 3.612], [1.876, 2.042, 4.795], [2.125, 1.426, 10.35], [6.99, 1.988, 3.739], [3.206, 9.248, 0.024], [9.088, 7.859, 10.602], [3.893, 2.379, 2.553], [10.697, 9.74, 4.764], [6.193, 6.536, 4.435], [3.457, 4.412, 8.819], [7.946, 1.063, 9.032], [8.279, 9.844, 5.687], [10.311, 2.746, 4.675], [5.037, 7.317, 6.282], [2.705, 6.755, 7.859], [5.016, 8.0, 1.849], [9.259, 3.525, 9.991], [8.601, 5.224, 4.99], [6.908, 3.844, 6.311], [6.358, 3.139, 8.955], [9.653, 0.747, 3.091], [5.705, 9.906, 6.26], [1.573, 4.266, 10.713], [5.574, 0.739, 1.378], [0.799, 2.618, 1.772], [7.316, 2.488, 0.694], [9.083, 9.172, 8.458], [2.359, 4.295, 3.437], [2.624, 1.721, 7.195], [0.165, 7.812, 6.551], [1.677, 0.076, 2.895], [10.446, 0.985, 7.002], [3.727, 5.666, 1.631], [8.246, 6.886, 6.849], [8.368, 4.074, 2.782], [7.953, 1.67, 6.202], [5.366, 4.192, 3.716], [1.162, 4.852, 6.611], [7.518, 6.47, 1.962], [0.139, 5.963, 4.442], [9.565, 3.753, 6.945], [3.663, 9.223, 7.975], [8.365, 7.753, 4.307], [10.386, 0.756, 10.07], [4.367, 3.066, 0.047], [0.256, 9.367, 0.318], [10.249, 6.045, 8.53], [6.079, 4.572, 1.145]], "Ta": [[0.544, 1.576, 3.315], [3.348, 7.521, 0.744]], "Zr": [[1.576, 10.252, 9.946], [1.543, 5.349, 8.822], [6.915, 8.11, 5.822], [2.825, 3.834, 1.486], [1.544, 9.032, 3.772]]}}, "structure_relaxed_by_dft": {"cubic_cell_side_angstrom": 10.711, "positions_angstrom": {"Hf": [[8.976, 9.495, 3.523], [6.195, 1.275, 10.065], [2.006, 5.543, 4.894], [3.957, 0.158, 6.792], [6.301, 9.634, 1.613], [5.359, 4.722, 9.753], [0.234, 2.619, 10.394], [8.182, 4.504, 0.729], [8.312, 3.261, 4.783], [8.902, 10.03, 10.25], [4.809, 7.528, 8.253], [0.066, 7.395, 0.86], [3.173, 2.464, 8.983], [9.06, 6.136, 3.258], [5.983, 2.685, 2.186], [9.938, 5.841, 6.387], [2.113, 8.334, 6.83], [8.053, 2.776, 7.931], [5.673, 6.037, 2.557], [6.718, 0.519, 5.167], [3.71, 2.866, 4.488], [0.696, 2.58, 6.53], [10.028, 9.774, 6.799], [5.555, 5.238, 5.913], [8.327, 7.106, 8.882]], "O": [[6.655, 8.129, 8.28], [2.658, 9.886, 5.533], [10.277, 8.061, 2.717], [4.846, 1.46, 5.398], [4.573, 6.699, 10.126], [8.33, 9.73, 1.577], [1.104, 9.686, 8.05], [1.727, 6.83, 10.425], [2.464, 7.452, 4.904], [1.053, 3.157, 8.564], [6.757, 9.979, 10.375], [4.631, 1.028, 8.674], [3.689, 4.5, 5.724], [7.38, 5.585, 9.86], [9.917, 5.607, 1.337], [1.994, 7.798, 2.114], [5.53, 5.567, 7.92], [6.791, 9.842, 3.614], [1.874, 2.021, 4.778], [2.122, 1.431, 10.327], [7.001, 1.968, 3.748], [3.204, 9.224, 0.019], [9.04, 7.848, 10.598], [3.923, 2.378, 2.56], [10.687, 9.719, 4.756], [6.178, 6.542, 4.419], [3.452, 4.417, 8.801], [7.927, 1.045, 9.03], [8.269, 9.833, 5.679], [10.304, 2.771, 4.666], [5.019, 7.3, 6.272], [2.705, 6.749, 7.853], [4.997, 7.977, 1.856], [9.239, 3.505, 9.934], [8.581, 5.217, 4.978], [6.908, 3.847, 6.326], [6.342, 3.124, 8.945], [9.603, 0.763, 3.135], [5.69, 9.884, 6.246], [1.574, 4.252, 10.689], [5.59, 0.748, 1.387], [0.78, 2.611, 1.757], [7.32, 2.487, 0.686], [9.081, 9.146, 8.443], [2.346, 4.265, 3.429], [2.63, 1.743, 7.153], [0.169, 7.793, 6.54], [1.657, 0.08, 2.862], [10.431, 0.992, 6.991], [3.709, 5.639, 1.629], [8.213, 6.86, 6.831], [8.289, 4.07, 2.78], [7.947, 1.668, 6.21], [5.368, 4.184, 3.726], [1.16, 4.844, 6.601], [7.494, 6.486, 1.954], [0.135, 5.96, 4.43], [9.545, 3.753, 6.918], [3.659, 9.211, 7.952], [8.367, 7.736, 4.315], [10.375, 0.752, 10.046], [4.366, 3.043, 0.026], [0.242, 9.335, 0.29], [10.219, 6.043, 8.519], [6.064, 4.564, 1.14]], "Ta": [[0.532, 1.575, 3.315], [3.331, 7.499, 0.749]], "Zr": [[1.577, 10.234, 9.918], [1.538, 5.343, 8.806], [6.892, 8.105, 5.803], [2.821, 3.801, 1.483], [1.566, 9.024, 3.77]]}}, "run_times": ["melt and quench on the learned potential PET-MAD-S 1.6 (with VASP's single points, to correct its pressure), 6 runs (97 to 101 atoms): 5,090 to 8,801 s each on 4 vCPUs (AMD EPYC).", "r²SCAN+rVV10 relaxation in VASP, 6 runs (97 to 101 atoms): 425 to 2,297 s each on 16 vCPUs (AMD EPYC).", "r²SCAN response to a field in VASP, 4 runs (97 to 101 atoms): 1,380 to 2,194 s each on 16 vCPUs (AMD EPYC).", "r²SCAN+rVV10 force constants in VASP, 4 runs (97 to 101 atoms): 690 to 942 s each on 16 vCPUs (AMD EPYC, Intel Xeon).", "r²SCAN+rVV10 elastic constants in VASP, 6 runs (97 to 101 atoms): 767 to 1,684 s each on 16 vCPUs (AMD EPYC).", "HSE06 levels in VASP, 4 runs (97 to 101 atoms): 299 to 363 s each on 16 vCPUs (AMD EPYC, Intel Xeon).", "r²SCAN optical spectrum in VASP, 4 runs (97 to 101 atoms): 669 to 1,196 s each on 16 vCPUs (AMD EPYC)."]}